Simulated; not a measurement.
{"step": "SiI2(CH3)2* → SiI2CH3* + CH3*", "face": "Mo(110)", "about": "Part of a network of reactions for the thermal atomic layer deposition of Mo on itself. The slab was cut from the crystal at rev-vdW-DF2's lattice (a = 3.149 Å), and is 6.7 Å thick, with its lowest 50% of atoms held. In rev-vdW-DF2's tests of this slab with Cl, CO and an adatom, a finer k-mesh than the energies' moved an energy of adsorption by up to 0.03 eV (1.5%), a wider cell (where the site was the same) by 0.02 eV (0.8%), and more held layers by 0.02 eV (0.9%), where the percentages are of those energies' mean size. ", "method": "Plane-wave PAW DFT in our DFT code. rev-vdW-DF2 made the structures and vibrations, from starts that learned potentials proposed, and r²SCAN+rVV10, optB88-vdW and RPBE are single points on those structures. optB88-vdW is close kin to rev-vdW-DF2, so their agreement shows little, and RPBE has no dispersion, so it binds large fragments too weakly. A star marks what is adsorbed. Each fragment is alone in its cell on a clean face, where a film that grows is crowded and rough. Energies are electronic, with no zero-point energy unless they say so. The slab is Mo64, with its lowest 32 atoms held, in a cell of 1.12 nm² by 25 Å, with a dipole correction. Its k-mesh is 2×2 shifted for structures and 3×3 for energies, which are extrapolated from a Gaussian smearing of 0.2 eV. Each energy had a search for lower electronic states. rev-vdW-DF2's also tested for a magnet, and the other methods have spin only where it found one. Wavenumbers are with the slab held still, so by the reduced mass the stretch of a bond to one of its atoms is too low, by up to about half where that atom is much the lighter. Reactants and products are each at their lowest found, and apart, from runs that aren't among those timed here. For a metal complex that any cycle doses, a whole silane, H2, O2, O3 and N2O, that is only among the forms in which it lands from the gas. Free molecules and solids were relaxed in rev-vdW-DF2 too, in cells and meshes of their own, and each method has one cutoff for them and the slab. Atoms count as bonded within 1.22 times the sum of their covalent radii plus 0.1 Å, and hollows of different stacking aren't told apart.", "search": "The learned potential PET-MAD began 36 scans and 80 guesses with the bonds half made, and refined the lowest. Another learned potential climbed from 32 copies of the lowest tops. DFT tried 2 of the lowest paths, and a lower one may exist. Moves between sites and conformers are taken to be faster than the step. One calculator jumped between all these structures, which is the likely cause of any warning on its trajectory's energy.", "known_errors": ["Against 15 barriers of small molecules on Ru, Rh, Ir and NiAl, derived from measurements (three are those of functionals that match molecular beams, one of them RPBE), the mean absolute error was 0.41 eV (46% of the mean size) in rev-vdW-DF2, 0.50 (55%) in r²SCAN+rVV10, 0.35 (39%) in optB88-vdW and 0.16 (18%) in RPBE. On average rev-vdW-DF2 put the 7 from the gas 0.56 eV (77%) too low, the 5 splittings on the surface 0.29 eV (31%) too low and the 3 recombinations 0.28 eV (22%) too high. In rev-vdW-DF2, 29 differences between them of over 0.2 eV (0.87 on average) were 58% off, and 86% had the right sign. So rev-vdW-DF2 missed our pass mark (0.2 eV and 25%, with differences under 50% off and 85% right in sign). RPBE met it. Trends between faces are barely tested. No measured case had a halogen, a precursor or a large ligand, or was on Mo or a silicide.", "A random 162 steps were searched again on PET-MAD alone, about three times as hard and from another seed. In rev-vdW-DF2 its top was over 0.1 eV lower (about 14% of a typical barrier) in 24, and that much higher in 11. Only 10 of the lower ones were converged saddles that lead to the products, and those were at most 0.5 eV lower.", "As a test of the program alone, VASP made r²SCAN+rVV10 single points on the same structures for 1099 steps of smaller fragments without spin. Its barriers differed from our DFT code's by a mean 0.004 eV (0.6% of their mean size), and by at most 0.03."], "outcome": "On the lowest proposed path DFT couldn't converge this step's saddle, so the barrier is only an estimate, which may be too high or too low. The top is no stationary point: DFT relaxed it with its reacting coordinates held where PET-MAD's path was highest, and with springs on any other bond within the adsorbate that was about to part. ", "reaction_energy_eV": {"rev-vdW-DF2": -0.4, "r²SCAN+rVV10": -0.4, "optB88-vdW": -0.32, "RPBE": 0.06, "range": "0.46 eV, 156% of their mean size (0.08 eV without RPBE)", "signs": "differ, but only by RPBE's"}, "in_rev-vdW-DF2": {"apart": {"SiI2(CH3)2*": "I to 1 Mo; I to 3 Mo", "CH3*": "C to 3 Mo", "SiI2CH3*": "I to 3 Mo (×2)"}, "at_the_top": {"bonds_to_the_slab_Å": {"I10–Mo(s)": [2.88, 2.89, 3.21]}, "own_bonds_Å": {"C1–Si5": 1.86, "Si5–C6": 1.86, "Si5–I10": 2.67, "Si5–I11": 2.47}, "bader_charge_e": -0.07, "bader_charges_e": {"C1": -0.76, "Si5": 2.14, "C6": -0.76, "I10": -0.39, "I11": -0.52}, "work_function_eV": {"clean": 4.84, "with_it": 4.19}, "d_band_centre_of_the_bonded_atoms_when_clean_eV": -0.21, "largest_move_of_a_slab_atom_Å": 0.09, "wavenumbers_cm-1": "10 17 32 39 45 58 105 124 127 135 153 164 172 245 327 640 685 718 772 776 834 1222 1230 1373 1379 1381 1393 2880 2913 2977 2994 3029 3033"}}, "notes": ["SiI2(CH3)2* is taken as it lands from the gas, with no full bond from its Si to the slab. A form with one may be much lower, and may be the one in which it lands on another face.", "Past the top further bonds part, to give SiCH3* + CH3* + 2 I*, so the path doesn't end at the equation's products, and any backward rate follows only from detailed balance."], "doubts": ["Some of these results are doubtful; see the notes after them."], "notes_on_the_results": {"doubts": ["On PET-MAD the molecule broke as it landed in 43 of 112 tries, so it probably also has a faster way to split than this one."]}, "run_times": ["a search for a fragment's poses with the learned potential PET-MAD (75 atoms): 459 s on 16 vCPUs (AMD EPYC).", "a search for a step's saddles with the learned potential PET-MAD (75 atoms): 2,003 s on 16 vCPUs (AMD EPYC).", "rev-vdW-DF2 search for a saddle and its ends in our DFT code, with the learned potential PET-MAD choosing the steps (75 atoms): 1,810 s on 16 vCPUs (AMD EPYC).", "rev-vdW-DF2 relaxation of a slab in our DFT code (64 atoms): 29 s on 16 vCPUs (AMD EPYC).", "rev-vdW-DF2 single point on a slab in our DFT code, with a search for lower electronic states, 3 runs (64 to 75 atoms): 20 to 980 s each on 16 vCPUs (AMD EPYC, Intel Xeon).", "r²SCAN+rVV10 single point on a slab in our DFT code, with a search for lower electronic states, 2 runs (64 to 75 atoms): 166 to 587 s each on 16 vCPUs (AMD EPYC, Intel Xeon).", "optB88-vdW single point on a slab in our DFT code, with a search for lower electronic states, 2 runs (64 to 75 atoms): 41 to 61 s each on 16 vCPUs (AMD EPYC).", "RPBE single point on a slab in our DFT code, with a search for lower electronic states, 2 runs (64 to 75 atoms): 40 to 45 s each on 16 vCPUs (AMD EPYC).", "searches for saddles and their ends with a learned potential, and not DFT (75 atoms): 6 s on one shared H100.", "rev-vdW-DF2 force constants of an adsorbate by finite differences in our DFT code, 2 runs (75 atoms): 418 to 851 s each on 16 vCPUs (AMD EPYC)."]}